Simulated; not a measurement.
{"fragment": "CH3CH2CH", "formula": "C3H6", "face": "Ru(10-15)", "about": "Part of a network of reactions for the thermal atomic layer deposition of Ru on itself. The slab was cut from the crystal at rev-vdW-DF2's lattice (a = 2.711, c = 4.276 Å), and is 7.2 Å thick, with its lowest 50% of atoms held. It has narrow (0001) terraces, between steps of both close-packed sorts. In rev-vdW-DF2's tests of this slab with Cl, CO and an adatom, a finer k-mesh than the energies' moved an energy of adsorption by up to 0.01 eV (0.6%), a wider cell (where the site was the same) by 0.01 eV (0.6%), and more held layers by 0.13 eV (7.0%), where the percentages are of those energies' mean size.", "method": "Plane-wave PAW DFT. rev-vdW-DF2 made the structures and vibrations, from starts that learned potentials proposed, and r²SCAN+rVV10, optB88-vdW and RPBE are single points on those structures. optB88-vdW is close kin to rev-vdW-DF2, so their agreement shows little, and RPBE has no dispersion, so it binds large fragments too weakly. A star marks what is adsorbed. Each fragment is alone in its cell on a clean face, where a film that grows is crowded and rough. Energies are electronic, with no zero-point energy unless they say so. The slab is Ru80, with its lowest 40 atoms held, in a cell of 1.35 nm² by 25 Å, with a dipole correction. Its k-mesh is 2×2 shifted for structures and 3×3 for energies, which are extrapolated from a Gaussian smearing of 0.2 eV. Each energy had a search for lower electronic states. rev-vdW-DF2's also tested for a magnet, and the other methods have spin only where it found one. Free molecules and solids were relaxed in rev-vdW-DF2 too, in cells and meshes of their own, and each method has one cutoff for them and the slab. Atoms count as bonded within 1.22 times the sum of their covalent radii plus 0.1 Å, and hollows of different stacking aren't told apart. Wavenumbers are with the slab held still, so by the reduced mass the stretch of a bond to one of its atoms is too low, by up to about half where that atom is much the lighter.", "search": "The learned potential PET-MAD relaxed 112 starts, which were made by docking it at random sites. It then tried 64 changes to the lowest. Another learned potential relaxed 144 more starts. DFT relaxed 5 of the proposed structures.", "known_errors": ["Against 9 binding energies of H, O and small molecules on Ru, Rh and Ir, derived from measurements, the mean absolute error was 0.33 eV (29% of the mean size) in rev-vdW-DF2, 0.49 (43%) in r²SCAN+rVV10, 0.33 (29%) in optB88-vdW and 0.29 (25%) in RPBE. In rev-vdW-DF2, all of them were too strong. RPBE's error is mostly that of NH₃ and two alkanes, which it binds too weakly or not at all. In rev-vdW-DF2, 7 differences between them of over 0.2 eV (0.61 on average) were 25% off, and 100% had the right sign. So rev-vdW-DF2 missed our pass mark (0.2 eV and 25%, with differences under 50% off and 85% right in sign). Trends between faces are barely tested. No measured case had a halogen, a precursor or a large ligand, or was on Mo or a compound.", "A random 75 early fragments were searched again, about three times as hard and from another seed. In rev-vdW-DF2 that found a state over 0.1 eV lower (3% of a mean formation energy) in 6 of them, by at most 0.8 eV. The larger ones among them had had about 50 to 65 starts on PET-MAD, where later ones have 112."], "first_starts_that_became_something_else_on_PET-MAD": {"CH3CH2C* + H*": 2}, "formation_energy_eV": {"reaction": "3 CH4(g) → CH3CH2CH* + 3 H2(g)", "rev-vdW-DF2": 1.43, "r²SCAN+rVV10": 1.53, "optB88-vdW": 1.41, "RPBE": 2.42, "range": "1.01 eV, 59% of their mean size (0.12 eV without RPBE)", "signs": "agree"}, "in_rev-vdW-DF2": {"bonded": "C to 2 Ru", "bonds_to_the_slab_Å": {"C1–Ru(s)": [2.04, 2.04]}, "own_bonds_Å": {"C1–H2": 1.11, "C1–C3": 1.52, "C3–H4": 1.1, "C3–H5": 1.11, "C3–C6": 1.54, "C6–H7": 1.1, "C6–H8": 1.1, "C6–H9": 1.1}, "bader_charge_e": -0.33, "bader_charges_e": {"C1": -0.41, "H2": 0.04, "C3": 0.04, "H4": -0.0, "H5": 0.0, "C6": 0.02, "H7": -0.01, "H8": -0.01, "H9": -0.0}, "work_function_eV": {"clean": 4.87, "with_it": 4.67}, "d_band_centre_of_the_bonded_atoms_when_clean_eV": -1.36, "largest_move_of_a_slab_atom_Å": 0.11, "wavenumbers_cm-1": "30 65 84 179 240 275 404 494 598 747 869 941 1005 1027 1140 1239 1275 1347 1405 1435 1438 2857 2889 2924 2925 2990 3007", "poses_and_their_eV_above_it_on_the_structures_mesh": [["C to 2 Ru", 0.0], ["C to 2 Ru; C to 1 Ru; H to 1 Ru", 0.0], ["C to 2 Ru", 0.03], ["C to 2 Ru; C to 1 Ru; H to 1 Ru", 0.07], ["C to 3 Ru; H to 1 Ru", 0.13]], "structure_Å": "C1 0.00 0.00 1.49; H2 0.92 0.01 2.12; C3 -1.29 -0.06 2.30; H4 -2.15 0.18 1.66; H5 -1.25 0.72 3.09; C6 -1.53 -1.43 2.95; H7 -1.66 -2.21 2.19; H8 -0.68 -1.72 3.59; H9 -2.43 -1.41 3.58; Ru(s) 0.07 1.45 0.07; Ru(s) 0.37 -1.41 0.06"}, "run_times": ["a search for a fragment's poses with the learned potential PET-MAD (89 atoms): 545 s on 16 vCPUs (Intel Xeon).", "relaxations with a learned potential, and not DFT (89 atoms): 20 s on one shared H100.", "rev-vdW-DF2 relaxation of a slab, 6 runs (80 to 89 atoms): 45 to 623 s each on 16 vCPUs (AMD EPYC, Intel Xeon).", "rev-vdW-DF2 single point on a slab, with a search for lower electronic states, 4 runs (80 to 89 atoms): 31 to 1,077 s each on 16 vCPUs (AMD EPYC, Intel Xeon).", "r²SCAN+rVV10 single point on a slab, with a search for lower electronic states, 2 runs (80 to 89 atoms): 170 to 232 s each on 16 vCPUs (AMD EPYC).", "optB88-vdW single point on a slab, with a search for lower electronic states, 2 runs (80 to 89 atoms): 45 to 68 s each on 16 vCPUs (AMD EPYC).", "RPBE single point on a slab, with a search for lower electronic states, 2 runs (80 to 89 atoms): 39 to 51 s each on 16 vCPUs (AMD EPYC).", "rev-vdW-DF2 force constants of an adsorbate by finite differences in the DFT code, 2 runs (89 atoms): 1,004 to 2,230 s each on 16 vCPUs (Intel Xeon)."]}